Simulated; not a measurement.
{"formula": "ZrMn4Al", "space_group": "F-43m", "property": "surface energy and work function", "of": {"face": "(1 0 0)", "termination": "half a plane of Al, with 2 Mn at 0.91 Å beneath it as cut"}, "method": {"name": "r²SCAN on a slab", "program": "dft", "known_error": "In our r²SCAN tests on four faces of Fe and Ni, work functions were 0.25 to 1.0 eV too low, and Fe's mean surface energy matched measurement; other magnets' are untested."}, "notes": ["The slab was started in the crystal's magnetic order, and no other was tried at the face.", "The surface stress is rough: in our test on one face of a metal, it went from 0.8 to 1.9 N/m with the mesh and the thickness.", "The moments are sizes, for each element's outermost atoms, however deep those lie. Each is within a sphere whose radius is about 0.4 of its atom's shortest bond, so a change in that bond at the face changes the value by that alone.", "The cut leaves half of one plane on each side, and a face that ends in a whole plane can have very different values.", "The cut breaks 23.6 Mn–Al (2.87 to 2.97 Å), 15.7 Mn–Mn (2.55 Å), 15.7 Zr–Mn (2.95 Å) and 7.9 Zr–Al (3.07 Å) bonds per nm², for the two new faces together.", "The slab is bare and stoichiometric. A learned potential (PET-OMat) chose its cut and starting positions, from which r²SCAN relaxed it. A reconstruction may have been missed, and no other thickness was tried.", "The remaining notes are on the crystal's structure and ground state.", "r²SCAN can give a metal moments that are too large, or that the real one lacks, and can choose the wrong order."], "caution": "The crystal's structure or ground state is in some doubt; see the notes after the results.", "values": {"surface_energy_J_per_m2": 1.95, "work_function_eV": 4.21, "tensile_surface_stress_averaged_over_directions_N_per_m": -0.6, "outer_atoms_move_out_from_slab_middle_A": {"Al": -0.27}, "moment_within_spheres_of_topmost_atoms_μB": {"Mn": 3.55}, "their_moment_within_spheres_in_the_crystal_μB": {"Mn": 2.87}}, "structure": {"cell": {"a": 7.09}, "sites": [["Zr", "4a", 0, 0, 0], ["Mn", "16e", 0.6235, 0.6235, 0.6235], ["Al", "4c", 0.25, 0.25, 0.25]], "relaxed_in": "r²SCAN", "starting_structure": "a calculated one from the Alexandria database", "slab": {"atoms": 48, "thickness_A": 14.0, "surface_cell": {"a": 7.13, "b": 7.13, "gamma": 90.0}}}, "ground_state": {"method": "r²SCAN", "program": "dft", "energy_above_hull_meV_per_atom": 82, "magnetic_order": "antiferromagnetic"}, "notes_on_the_results": {"notes": ["Another cut of this face gives 2.03 J/m², as the mean of its two sides.", "Another cut of this face gives 1.95 J/m², as the mean of its two sides.", "The remaining notes are on the crystal's structure and ground state.", "In its magnetic order, a distortion strains the crystal by up to 1.3% and shifts atoms by up to 0.04 Å, which is averaged out in the structure that is given."]}, "run_times": {"this_property": ["The learned potential PET-OMat, first guess at the structure, which DFT may not use (12 atoms): 11 s on 4 vCPUs (AMD EPYC).", "The learned potential PET-OMat, screening and relaxations of candidate slabs, 3 runs (at most 96 atoms): from 53 s (1 face) to 1.9 min (7 faces) on 16 vCPUs, summing to 3.8 min.", "r²SCAN relaxation in a fixed cell, 6 runs (spin-polarised, cell with vacuum): from 1.9 min (36 atoms, 48 k-points, 6 steps) to 8.5 min (36 atoms, 48 k-points, 8 steps) on 16 vCPUs, summing to 29 min.", "r²SCAN single point, 11 runs (spin-polarised): from 48 s (12 atoms, 1,210 k-points) to 5.2 min (36 atoms, 88 k-points, cell with vacuum) on 16 vCPUs, summing to 29 min.", "Together these used 17 vCPU-hours.", "These runs were for 6 cuts of its faces together."]}}